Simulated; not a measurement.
{"formula": "Y2Cu2In", "space_group": "P4/mbm", "property": "surface energy and work function", "of": {"face": "(2 0 1)", "termination": "Cu, with Y at 0.23 Å beneath it as cut"}, "method": {"name": "r²SCAN on a slab", "program": "dft", "known_error": "In our r²SCAN tests, work functions were 0.2 eV too low on average and up to 0.7 (37 faces of 16 crystals), and five elements' mean surface energies within 21% of measurement; compounds' are untested."}, "notes": ["The surface stress is rough: in our test on one face of a metal, it went from 0.8 to 1.9 N/m with the mesh and the thickness.", "The cut breaks 15.1 Y–Cu (2.88 to 2.92 Å), 10.1 Y–In (3.35 Å), 5.0 Cu–In (2.99 Å) and 2.5 Y–Y (3.69 Å) bonds per nm², for the two new faces together.", "The slab is bare and stoichiometric. A learned potential (PET-OMat) chose its cut and starting positions, from which r²SCAN relaxed it. A reconstruction may have been missed, and no other thickness was tried."], "values": {"surface_energy_J_per_m2": 1.14, "work_function_eV": 3.46, "tensile_surface_stress_averaged_over_directions_N_per_m": 0.8, "outer_atoms_move_out_from_slab_middle_A": {"Cu": -0.23}}, "structure": {"cell": {"a": 7.501, "c": 3.747}, "sites": [["Y", "4g", 0.174, 0.674, 0], ["Cu", "4h", 0.3808, 0.8808, 0.5], ["In", "2b", 0, 0, 0.5]], "relaxed_in": "r²SCAN", "starting_structure": "a calculated one from the Materials Project", "slab": {"atoms": 40, "thickness_A": 10.6, "surface_cell": {"a": 7.5, "b": 10.6, "gamma": 90.0}}}, "ground_state": {"method": "r²SCAN", "program": "dft", "energy_above_hull_meV_per_atom": 0, "magnetic_order": "none"}, "run_times": {"this_property": ["The learned potential PET-OMat, first guess at the structure, which DFT may not use (10 atoms): 9 s on 4 vCPUs (AMD EPYC).", "The learned potential PET-OMat, screening and relaxations of candidate slabs, 3 runs (at most 112 atoms): from 27 s (1 face) to 3.6 min (10 faces) on 16 vCPUs, summing to 4.6 min.", "r²SCAN relaxation in a fixed cell, 5 runs (cell with vacuum, 5 steps): from 55 s (20 atoms, 50 k-points) to 4.6 min (60 atoms, 20 k-points) on 16 vCPUs (AMD EPYC), summing to 9.4 min.", "r²SCAN single point, 9 runs: from 17 s (10 atoms, 1,080 k-points) to 3.6 min (60 atoms, 45 k-points, cell with vacuum) on 16 vCPUs (AMD EPYC), summing to 11 min.", "Together these used 6.8 vCPU-hours.", "These runs were for 5 cuts of its faces together."]}}